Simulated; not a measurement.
{"formula": "BaSrMgAs2", "space_group": "Cmc2_1", "property": "relaxed structure and formation energy", "method": {"name": "r²SCAN+rVV10", "program": "dft"}, "notes": ["A learned potential took the relaxation's first steps, and DFT finished it. No distortion of lower symmetry was looked for, except any that an order of spins or orbitals brings, so the crystal may be unstable against one.", "The hull is built from a list of measured and predicted phases of these elements, in the same method. Most of those were relaxed by a learned potential and then loosely by DFT, which in a few left the potential's cell as it was.", "A label such as As1 counts that element's sites, in the structure's order.", "The gap in r²SCAN+rVV10 is typically 20 to 30% too narrow, by our tests."], "values": {"formation_energy_eV_per_atom": -1.252, "energy_above_hull_meV_per_atom": 50, "cohesive_energy_eV_per_atom": 3.67, "band_gap_eV": 1.39, "gap_is_direct": false, "least_direct_gap_eV": 1.43, "density_g_per_cm3": 4.38, "volume_Å3_per_atom": 30.29, "magnetic_order": "none", "dimensions_of_bonding": 3, "is_polar": true, "nearest_neighbours_Å": {"Mg–As": 2.67, "Sr–As": 3.06, "Ba–As": 3.2}, "neighbours": {"Ba": "5 As (1 at 3.20, 2 at 3.26 and 2 at 3.39 Å) [distorted BaAs₅ square pyramid; 1 more As at 4.13 Å]", "Sr": "5 As (1 at 3.06, 2 at 3.17 and 2 at 3.28 Å) [SrAs₅ square pyramid]", "Mg": "4 As (2 at 2.67, 1 at 2.80 and 1 at 2.89 Å) [MgAs₄ tetrahedron, angles 106 to 114°]", "As1": "2 Mg at 2.67 Å (114° apart), 3 Sr (1 at 3.06 and 2 at 3.17 Å) and 1 Ba at 3.20 Å", "As2": "2 Mg at 2.80 and 2.89 Å (132° apart), 4 Ba (2 at 3.26 and 2 at 3.39 Å) and 2 Sr at 3.28 Å"}, "shortest_distances_of_other_pairs_Å": {"Ba–Mg": 3.48, "Sr–Mg": 3.71, "Ba–Sr": 3.76}, "lowest_mixture_of_other_formulas": [{"formula": "Ba2MgAs2", "space_group": "Ibam", "share_of_atoms": 0.5, "formation_energy_eV_per_atom": -1.275, "structure_is_by_analogy": true}, {"formula": "Sr2MgAs2", "space_group": "Cmc2_1", "share_of_atoms": 0.5, "formation_energy_eV_per_atom": -1.281, "structure_is_from": "OQMD"}], "energy_above_that_mixture_meV_per_atom": 26}, "structure": {"cell": {"a": 4.466, "b": 16.452, "c": 8.246}, "sites": [["Ba", "4a", 0, 0.0503, 0], ["Sr", "4a", 0, 0.2022, 0.3407], ["Mg", "4a", 0, 0.4037, 0.1393], ["As", "4a", 0, 0.1781, 0.7082], ["As", "4a", 0, 0.4428, 0.8085]], "relaxed_in": "r²SCAN+rVV10", "before_relaxation": {"source": "a calculated one from the Open Quantum Materials Database", "space_group": "Cmc2_1", "cell": {"a": 4.507, "b": 16.734, "c": 8.284}, "sites": [["Ba", "4a", 0, 0.047, 0], ["Sr", "4a", 0, 0.2039, 0.345], ["Mg", "4a", 0, 0.4033, 0.1401], ["As", "4a", 0, 0.1768, 0.7132], ["As", "4a", 0, 0.4399, 0.8073]]}}, "notes_on_the_results": {"notes": ["Through its 5 As, Ba shares edges with 4 Ba, 2 Sr and 4 Mg, and corners with 4 Ba (Ba–As–Ba 143°), 7 Sr and 2 Mg. Through its 5 As, Sr shares edges with 2 Ba, 2 Sr and 3 Mg, and corners with 7 Ba, 4 Sr (Sr–As–Sr 105°) and 4 Mg. Through its 4 As, Mg shares edges with 4 Ba and 3 Sr, and corners with 2 Ba, 4 Sr and 4 Mg (Mg–As–Mg 114 to 132°).", "The formation energy is relative to bcc Ba, fcc Sr (ferromagnetic in r²SCAN+rVV10, unlike the real metal; the moments lower that metal by about 8 meV per Sr atom), hcp Mg and grey As.", "The crystal lies 50 meV per atom above another structure of this formula, one built by analogy with a form of BaCaMgAs₂, in space group Cmc2_1 too but with its atoms arranged differently. That structure has a formation energy of −1.301 eV per atom and 30.1 Å³ per atom, and is listed with 10 atoms in its primitive cell. On its own mesh of k-points, that structure's gap is 1.2 eV in r²SCAN+rVV10.", "No moments survive from a start with parallel spins.", "The band gap is indirect, from Γ to the zone-boundary point k = (0, 1, 0). The least direct gap lies at Γ. Here k is in the reciprocal axes of the conventional cell."], "on_the_method": {"known_error": "On compounds with a large volume per atom in our tests, it missed measured formation enthalpies by 0.06 eV per atom and volumes by 1.7% on average. Its competing phases and elements may have used any of our builds. Put on one zero, their energies agreed within 0.13 meV per atom in nine of ten, but about one magnetic run in fifty ended in another state."}}, "run_times": {"relaxation_and_ground_state": ["The learned potential PET-MAD, first guess at the structure, which DFT may not use (10 atoms): 12 s on 4 vCPUs (AMD EPYC).", "r²SCAN+rVV10 single point, 2 runs (10 atoms): 19 s (144 k-points) and 20 s (45 k-points, spin-polarised) on 4 vCPUs (AMD EPYC).", "r²SCAN+rVV10 relaxation (10 atoms, 45 k-points, 6 steps): 24 s on 4 vCPUs (AMD EPYC).", "r²SCAN+rVV10 single point with band energies (10 atoms, 45 k-points, bands at 62 k-points): 9 s on 16 vCPUs (AMD EPYC).", "r²SCAN+rVV10 single point with band energies, 2 runs (10 atoms, 45 k-points): 11 s (bands at 24 k-points) and 14 s (bands at 8 k-points) on 4 vCPUs (AMD EPYC).", "Together these used 9.1 vCPU-minutes."]}}